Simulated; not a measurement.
{"formula": "Co3InGe2", "space_group": "P6/mmm", "property": "plasma frequency and Fermi velocity", "method": {"name": "r²SCAN", "program": "The DFT code and BoltzTraP2 26.3.1", "known_error": "In our tests on 28 metals, its plasma frequencies missed the measured ones by 13% in the median and were mostly too high, most of all in the magnets Fe and FeSn, at 1.7 and 2.6 times the measured."}, "notes": ["BoltzTraP2 interpolated the bands from 1352 irreducible k-points. The sums over the Fermi surface are at 300 K, without spin–orbit coupling. The plasma frequency is Drude's, unscreened. All electrons are taken to have one mean free path λ, which isn't calculated. Correlations that make electrons heavier are left out.", "These are the figures of the magnetic order that is given, and can change much with that order.", "The remaining notes are on the crystal's structure and ground state.", "r²SCAN puts the magnetic metals Cr, Fe and Co too low in energy beside many of their compounds, so one that has been made can seem unstable, most of all where that element is among its competing phases.", "A non-collinear magnetic order, of which none was calculated, may be lower.", "r²SCAN can give a metal moments that are too large, or that the real one lacks, and can choose the wrong order."], "caution": "The crystal's structure or ground state is in some doubt; see the notes after the results.", "structure": {"cell": {"a": 5.175, "c": 3.793}, "sites": [["Co", "3f", 0.5, 0, 0], ["In", "1a", 0, 0, 0], ["Ge", "2d", "1/3", "2/3", 0.5]], "relaxed_in": "r²SCAN", "starting_structure": "a calculated one, made by putting other elements into a structure from the Materials Project or the Crystallography Open Database and relaxing it with the learned potential PET-OMat"}, "values": {"plasma_frequency_eV": 2.98, "rms_fermi_velocity_1e5_m_per_s": 4.0, "resistivity_times_mean_free_path_1e-16_ohm_m2": 23.6, "lowest_plasma_frequency_eV": 2.49, "highest_plasma_frequency_eV": 3.79, "resistivity_times_mean_free_path_along_best_axis_1e-16_ohm_m2": 15.7, "resistivity_times_mean_free_path_along_worst_axis_1e-16_ohm_m2": 31.4}, "ground_state": {"method": "r²SCAN", "program": "dft", "energy_above_hull_meV_per_atom": 12, "magnetic_order": "antiferromagnetic"}, "notes_on_the_results": {"notes": ["The plasma frequency is 2.49 eV in the ab plane and 3.79 along c, with a root mean square of 2.98. On their own k-mesh, these sums have 0.31 states per eV and atom at the Fermi level.", "The resistivity times λ is 31.4 × 10⁻¹⁶ Ω m² in the ab plane and 15.7 along c, with a harmonic mean of 23.6.", "The remaining notes are on the crystal's structure and ground state.", "In its magnetic order, a distortion strains the crystal by up to 1.0% and shifts atoms by up to 0.02 Å, which is averaged out in the structure that is given."]}, "run_times": {"this_property": ["r²SCAN single point with band energies, 9 runs (12 atoms, 480 k-points, spin-polarised): from 25 s (bands at 90 k-points) to 52 s (bands at 535 k-points) on 16 vCPUs (AMD EPYC), summing to 6.0 min.", "BoltzTraP2, band interpolation and Boltzmann transport, 4 runs (12 atoms, 12 bands): from 7 s (90 irreducible k-points) to 18 s (1,352 irreducible k-points) on 4 vCPUs (AMD EPYC), summing to 41 s.", "Together these used 1.7 vCPU-hours."]}}